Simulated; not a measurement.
{"formula": "LiMg(SO4)F", "space_group": "P-1", "property": "effective masses", "method": {"name": "r²SCAN without spin–orbit coupling or phonons, as the bare bands' conductivity masses, averaged over each edge's carriers at 300 K", "program": "The DFT code and BoltzTraP2 26.3.1", "known_error": "We have no test on bands as narrow as its holes', whose masses depend strongly on the functional, and whose real carriers often hop as small polarons, while in our tests the electrons' masses of 12 semiconductors were 8% off HSE06's."}, "notes": ["A carrier's mass is the harmonic mean over directions.", "The distance to the next band is the least at one k-point, among the states within 0.1 eV of the edge.", "Coordinates of k are in the reciprocal axes of the conventional cell.", "The remaining notes are on the crystal's structure and ground state.", "The gap in r²SCAN is typically 20 to 30% too narrow, by our tests."], "values": {"electron_mass_mₑ": 0.57, "electron_masses_by_direction_mₑ": {"at 25° from [1−10]": 0.54, "across that direction": 0.58}, "electron_density_of_states_mass_mₑ": 0.56, "effective_density_of_conduction_states_at_300_K_per_cm3": 1.1e+19, "conduction_bottom_at": "Γ", "distance_to_the_next_conduction_band_eV": 2.17, "hole_mass_mₑ": 9.7, "hole_masses_by_direction_mₑ": {"at 15° from [101]": 6.0, "at 10° from b": 8.5, "at 20° from a": 39}, "hole_density_of_states_mass_mₑ": 15, "effective_density_of_valence_states_at_300_K_per_cm3": 1.5e+21, "valence_top_at": "near k = (0.3, 0.16, −0.15)", "distance_to_the_next_valence_band_eV": 0.05}, "structure": {"cell": {"a": 5.154, "b": 5.394, "c": 7.111, "alpha": 106.81, "beta": 107.69, "gamma": 97.52}, "sites": [["Li", "2i", 0.2632, 0.6335, 0.2786], ["Mg", "1a", 0, 0, 0], ["Mg", "1b", 0, 0, 0.5], ["S", "2i", 0.3285, 0.635, 0.749], ["O", "2i", 0.114, 0.6542, 0.8489], ["O", "2i", 0.2697, 0.7658, 0.5891], ["O", "2i", 0.3215, 0.3514, 0.6455], ["O", "2i", 0.3889, 0.2435, 0.0918], ["F", "2i", 0.1088, 0.9165, 0.2555]], "relaxed_in": "r²SCAN", "starting_structure": "a calculated one from the Alexandria database"}, "ground_state": {"method": "r²SCAN", "program": "dft", "energy_above_hull_meV_per_atom": 2, "magnetic_order": "none"}, "run_times": {"this_property": ["r²SCAN single point with band energies, 5 runs (16 atoms, 60 k-points): from 5 s (bands at 238 k-points) to 15 s (bands at 320 k-points) on 16 vCPUs, summing to 50 s.", "r²SCAN single point with band energies (16 atoms, 60 k-points, bands at 1 k-point): 7 s on 4 vCPUs (AMD EPYC).", "BoltzTraP2, band interpolation and Boltzmann transport (16 atoms, 6 bands, 674 irreducible k-points): 14 s on 4 vCPUs (Intel Xeon).", "Together these used 15 vCPU-minutes."]}}